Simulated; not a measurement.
{"series": "on α-cristobalite SiO₂(101) with 4.9 single silanols per nm²: first SnCl₄ binds at O–H and loses Cl as HCl; then H₂O replaces the grafted group's Cl with OH, releasing HCl (three times); and in this step TiL₄ binds at the grafted group's O–H and loses L as HL", "what_changes": "the ligand L", "about": "These values are gathered from the members' own records, and the series may have further members that aren't given here. A pair of members is compared in the methods that have both. The methods disagree on it if two put it in opposite orders, each by more than any stated margin, and it's otherwise too close to tell if one is within that margin. Signs are counted likewise. A percentage is null where the mean size is within the margin. Agreement between methods doesn't show that they're right.", "quantities": [{"quantity": "the barrier from the lowest earlier minimum on the surface to the saddle, in eV", "methods_and_checks": [{"for": ["Cl"], "about": "Plane-wave PAW DFT on slabs in VASP 6.6.1, with no zero-point terms. A learned potential proposed the structures, r²SCAN+rVV10 converged them, and any other method is a single point on those. This sort of step missed our check against measurements. Against 4 measured apparent activation energies, of silanes with silica's OH and of water with Al–CH₃, with zero-point terms added, r²SCAN+rVV10 was off by 0.27 eV on average (31% of their mean size), and too low in 2. On the same structures the error was 0.26 eV (30%) in HSE06-D3(BJ), 0.28 eV (33%) in rev-vdW-DF2, 0.48 eV (56%) in RPBE. Of 5 differences over 0.3 eV between those cases, r²SCAN+rVV10 had the right sign in 3, and was off by 0.45 eV (55%) on average. One reference was measured in supercritical CO₂, and one is our slope through two measured rates. No barrier of a metal precursor, or on a nitride, was checked. As a rough test of energies, one molecule's ligand exchanges in r²SCAN+rVV10 released this share of a whole cycle's measured heat, which includes the film's condensation: 72% for Al₂O₃. These checks, and any counts of repeated searches, are from calculations in our DFT code, another code. On our DFT code's structures for 81 cases, VASP's barriers and energies differed from that code's by a mean 0.016 eV in r²SCAN+rVV10 (1.4% of their mean size), by 0.009 eV or less in HSE06-D3(BJ) and RPBE (under 1%), and by 0.031 eV in rev-vdW-DF2 (3%). In the 38 quickest of 64 cases that were repeated whole, r²SCAN+rVV10's values differed by a median 0.013 eV (1%). But three of those searches ended with another path or site, and had values up to fourfold, or 1.5 eV, apart. RPBE has no dispersion term, so can put a state that dispersion binds, as it does a large adsorbed molecule, far too high. The methods' agreement is therefore also counted without it."}, {"for": ["OMe (monomer)"], "about": "Plane-wave PAW DFT on slabs in VASP 6.6.1, with no zero-point terms. A learned potential proposed the structures, r²SCAN+rVV10 converged them, and any other method is a single point on those. This sort of step missed our check against measurements. Against 4 measured apparent activation energies, of silanes with silica's OH and of water with Al–CH₃, with zero-point terms added, r²SCAN+rVV10 was off by 0.27 eV on average (31% of their mean size), and too low in 2. On the same structures the error was 0.26 eV (30%) in HSE06-D3(BJ), 0.28 eV (33%) in rev-vdW-DF2, 0.48 eV (56%) in RPBE. Of 5 differences over 0.3 eV between those cases, r²SCAN+rVV10 had the right sign in 3, and was off by 0.45 eV (55%) on average. One reference was measured in supercritical CO₂, and one is our slope through two measured rates. No barrier of a metal precursor, or on a nitride, was checked. As a rough test of energies, one molecule's ligand exchanges in r²SCAN+rVV10 released this share of a whole cycle's measured heat, which includes the film's condensation: 72% for Al₂O₃. These checks, and any counts of repeated searches, are from calculations in our DFT code, another code. On our DFT code's structures for 81 cases, VASP's barriers and energies differed from that code's by a mean 0.016 eV in r²SCAN+rVV10 (1.4% of their mean size), by 0.009 eV or less in HSE06-D3(BJ) and RPBE (under 1%), and by 0.031 eV in rev-vdW-DF2 (3%). In the 38 quickest of 64 cases that were repeated whole, r²SCAN+rVV10's values differed by a median 0.013 eV (1%). But three of those searches ended with another path or site, and had values up to fourfold, or 1.5 eV, apart. RPBE has no dispersion term, so can put a state that dispersion binds, as it does a large adsorbed molecule, far too high. The methods' agreement is therefore also counted without it. A value “on a cluster” is a hybrid's on the slab, corrected to the named method on a cluster that is cut from it, and so isn't independent of that hybrid's."}], "members": [{"member": "Cl", "note": "Its own record lists a doubt. A deeper minimum, in which a bond had already parted, isn't counted. Its largest rise ends at a product far above its lowest. It counts from a metastable hydroxide, unlike some other steps on grafted hydroxides, so a difference from those can be that of their forms. In such a lowest product the bridging O usually keeps an H, and the graft can gain a further bond to the surface, which the value includes.", "r²SCAN+rVV10": 0.68, "HSE06-D3(BJ)": 0.56, "rev-vdW-DF2": 0.58, "RPBE": 0.7}, {"member": "OMe (monomer)", "note": "Its own record lists a doubt. Its largest rise ends at a product far above its lowest. It counts from a metastable hydroxide, unlike some other steps on grafted hydroxides, so a difference from those can be that of their forms. In such a lowest product the bridging O usually keeps an H, and the graft can gain a further bond to the surface, which the value includes.", "r²SCAN+rVV10": 0.76, "HSE06-D3(BJ)": 0.84, "rev-vdW-DF2": 0.74, "RPBE": 0.78, "ωB97M-V on a cluster": 0.86}], "agreement": {"margin": 0.03, "all methods but RPBE and ωB97M-V on a cluster": {"on_each_member's_sign": {"agree": 2, "disagree": 0}, "on_each_pair's_order": {"agree": 1, "disagree": 0}}, "all methods": {"on_each_member's_sign": {"agree": 2, "disagree": 0}, "on_each_pair's_order": {"agree": 1, "disagree": 0}}, "HSE06-D3(BJ) against r²SCAN+rVV10": {"on_each_member's_sign": {"agree": 2, "disagree": 0}, "on_each_pair's_order": {"agree": 1, "disagree": 0}, "mean_difference": -0.02, "mean_absolute_difference_as_percent_of_the_mean_size": 13.9, "mean_absolute_difference_in_changes_between_members_as_percent_of_their_mean_size": 250.0}, "rev-vdW-DF2 against r²SCAN+rVV10": {"on_each_member's_sign": {"agree": 2, "disagree": 0}, "on_each_pair's_order": {"agree": 1, "disagree": 0}, "mean_difference": -0.06, "mean_absolute_difference_as_percent_of_the_mean_size": 8.3, "mean_absolute_difference_in_changes_between_members_as_percent_of_their_mean_size": 100.0}, "RPBE against r²SCAN+rVV10": {"on_each_member's_sign": {"agree": 2, "disagree": 0}, "on_each_pair's_order": {"agree": 1, "disagree": 0}, "mean_difference": 0.02, "mean_absolute_difference_as_percent_of_the_mean_size": 2.8, "mean_absolute_difference_in_changes_between_members_as_percent_of_their_mean_size": 0.0}}}, {"quantity": "the largest rise on the whole way from the reactants to the products, any desorption included, in eV", "methods_and_checks": [{"for": ["Cl"], "about": "Plane-wave PAW DFT on slabs in VASP 6.6.1, with no zero-point terms. A learned potential proposed the structures, r²SCAN+rVV10 converged them, and any other method is a single point on those. This sort of step missed our check against measurements. Against 4 measured apparent activation energies, of silanes with silica's OH and of water with Al–CH₃, with zero-point terms added, r²SCAN+rVV10 was off by 0.27 eV on average (31% of their mean size), and too low in 2. On the same structures the error was 0.26 eV (30%) in HSE06-D3(BJ), 0.28 eV (33%) in rev-vdW-DF2, 0.48 eV (56%) in RPBE. Of 5 differences over 0.3 eV between those cases, r²SCAN+rVV10 had the right sign in 3, and was off by 0.45 eV (55%) on average. One reference was measured in supercritical CO₂, and one is our slope through two measured rates. No barrier of a metal precursor, or on a nitride, was checked. As a rough test of energies, one molecule's ligand exchanges in r²SCAN+rVV10 released this share of a whole cycle's measured heat, which includes the film's condensation: 72% for Al₂O₃. These checks, and any counts of repeated searches, are from calculations in our DFT code, another code. On our DFT code's structures for 81 cases, VASP's barriers and energies differed from that code's by a mean 0.016 eV in r²SCAN+rVV10 (1.4% of their mean size), by 0.009 eV or less in HSE06-D3(BJ) and RPBE (under 1%), and by 0.031 eV in rev-vdW-DF2 (3%). In the 38 quickest of 64 cases that were repeated whole, r²SCAN+rVV10's values differed by a median 0.013 eV (1%). But three of those searches ended with another path or site, and had values up to fourfold, or 1.5 eV, apart. RPBE has no dispersion term, so can put a state that dispersion binds, as it does a large adsorbed molecule, far too high. The methods' agreement is therefore also counted without it."}, {"for": ["OMe (monomer)"], "about": "Plane-wave PAW DFT on slabs in VASP 6.6.1, with no zero-point terms. A learned potential proposed the structures, r²SCAN+rVV10 converged them, and any other method is a single point on those. This sort of step missed our check against measurements. Against 4 measured apparent activation energies, of silanes with silica's OH and of water with Al–CH₃, with zero-point terms added, r²SCAN+rVV10 was off by 0.27 eV on average (31% of their mean size), and too low in 2. On the same structures the error was 0.26 eV (30%) in HSE06-D3(BJ), 0.28 eV (33%) in rev-vdW-DF2, 0.48 eV (56%) in RPBE. Of 5 differences over 0.3 eV between those cases, r²SCAN+rVV10 had the right sign in 3, and was off by 0.45 eV (55%) on average. One reference was measured in supercritical CO₂, and one is our slope through two measured rates. No barrier of a metal precursor, or on a nitride, was checked. As a rough test of energies, one molecule's ligand exchanges in r²SCAN+rVV10 released this share of a whole cycle's measured heat, which includes the film's condensation: 72% for Al₂O₃. These checks, and any counts of repeated searches, are from calculations in our DFT code, another code. On our DFT code's structures for 81 cases, VASP's barriers and energies differed from that code's by a mean 0.016 eV in r²SCAN+rVV10 (1.4% of their mean size), by 0.009 eV or less in HSE06-D3(BJ) and RPBE (under 1%), and by 0.031 eV in rev-vdW-DF2 (3%). In the 38 quickest of 64 cases that were repeated whole, r²SCAN+rVV10's values differed by a median 0.013 eV (1%). But three of those searches ended with another path or site, and had values up to fourfold, or 1.5 eV, apart. RPBE has no dispersion term, so can put a state that dispersion binds, as it does a large adsorbed molecule, far too high. The methods' agreement is therefore also counted without it. A value “on a cluster” is a hybrid's on the slab, corrected to the named method on a cluster that is cut from it, and so isn't independent of that hybrid's."}], "members": [{"member": "Cl", "note": "Its own record lists a doubt. A deeper minimum, in which a bond had already parted, isn't counted. Its largest rise ends at a product far above its lowest. It counts from a metastable hydroxide, unlike some other steps on grafted hydroxides, so a difference from those can be that of their forms. In such a lowest product the bridging O usually keeps an H, and the graft can gain a further bond to the surface, which the value includes.", "r²SCAN+rVV10": 0.97, "HSE06-D3(BJ)": 0.77, "rev-vdW-DF2": 0.83, "RPBE": 0.7}, {"member": "OMe (monomer)", "note": "Its own record lists a doubt. Its largest rise ends at a product far above its lowest. It counts from a metastable hydroxide, unlike some other steps on grafted hydroxides, so a difference from those can be that of their forms. In such a lowest product the bridging O usually keeps an H, and the graft can gain a further bond to the surface, which the value includes.", "r²SCAN+rVV10": 1.63, "HSE06-D3(BJ)": 1.5, "rev-vdW-DF2": 1.49, "RPBE": 0.78, "ωB97M-V on a cluster": 1.53}], "agreement": {"margin": 0.03, "all methods but RPBE and ωB97M-V on a cluster": {"on_each_member's_sign": {"agree": 2, "disagree": 0}, "on_each_pair's_order": {"agree": 1, "disagree": 0}}, "all methods": {"on_each_member's_sign": {"agree": 2, "disagree": 0}, "on_each_pair's_order": {"agree": 1, "disagree": 0}}, "HSE06-D3(BJ) against r²SCAN+rVV10": {"on_each_member's_sign": {"agree": 2, "disagree": 0}, "on_each_pair's_order": {"agree": 1, "disagree": 0}, "mean_difference": -0.165, "mean_absolute_difference_as_percent_of_the_mean_size": 12.7, "mean_absolute_difference_in_changes_between_members_as_percent_of_their_mean_size": 10.6}, "rev-vdW-DF2 against r²SCAN+rVV10": {"on_each_member's_sign": {"agree": 2, "disagree": 0}, "on_each_pair's_order": {"agree": 1, "disagree": 0}, "mean_difference": -0.14, "mean_absolute_difference_as_percent_of_the_mean_size": 10.8, "mean_absolute_difference_in_changes_between_members_as_percent_of_their_mean_size": 0.0}, "RPBE against r²SCAN+rVV10": {"on_each_member's_sign": {"agree": 2, "disagree": 0}, "on_each_pair's_order": {"agree": 1, "disagree": 0}, "mean_difference": -0.56, "mean_absolute_difference_as_percent_of_the_mean_size": 43.1, "mean_absolute_difference_in_changes_between_members_as_percent_of_their_mean_size": 87.9}}}, {"quantity": "the saddle's energy from the gas, in eV", "methods_and_checks": [{"for": ["Cl"], "about": "Plane-wave PAW DFT on slabs in VASP 6.6.1, with no zero-point terms. A learned potential proposed the structures, r²SCAN+rVV10 converged them, and any other method is a single point on those. This sort of step missed our check against measurements. Against 4 measured apparent activation energies, of silanes with silica's OH and of water with Al–CH₃, with zero-point terms added, r²SCAN+rVV10 was off by 0.27 eV on average (31% of their mean size), and too low in 2. On the same structures the error was 0.26 eV (30%) in HSE06-D3(BJ), 0.28 eV (33%) in rev-vdW-DF2, 0.48 eV (56%) in RPBE. Of 5 differences over 0.3 eV between those cases, r²SCAN+rVV10 had the right sign in 3, and was off by 0.45 eV (55%) on average. One reference was measured in supercritical CO₂, and one is our slope through two measured rates. No barrier of a metal precursor, or on a nitride, was checked. As a rough test of energies, one molecule's ligand exchanges in r²SCAN+rVV10 released this share of a whole cycle's measured heat, which includes the film's condensation: 72% for Al₂O₃. These checks, and any counts of repeated searches, are from calculations in our DFT code, another code. On our DFT code's structures for 81 cases, VASP's barriers and energies differed from that code's by a mean 0.016 eV in r²SCAN+rVV10 (1.4% of their mean size), by 0.009 eV or less in HSE06-D3(BJ) and RPBE (under 1%), and by 0.031 eV in rev-vdW-DF2 (3%). In the 38 quickest of 64 cases that were repeated whole, r²SCAN+rVV10's values differed by a median 0.013 eV (1%). But three of those searches ended with another path or site, and had values up to fourfold, or 1.5 eV, apart. RPBE has no dispersion term, so can put a state that dispersion binds, as it does a large adsorbed molecule, far too high. The methods' agreement is therefore also counted without it."}, {"for": ["OMe (monomer)"], "about": "Plane-wave PAW DFT on slabs in VASP 6.6.1, with no zero-point terms. A learned potential proposed the structures, r²SCAN+rVV10 converged them, and any other method is a single point on those. This sort of step missed our check against measurements. Against 4 measured apparent activation energies, of silanes with silica's OH and of water with Al–CH₃, with zero-point terms added, r²SCAN+rVV10 was off by 0.27 eV on average (31% of their mean size), and too low in 2. On the same structures the error was 0.26 eV (30%) in HSE06-D3(BJ), 0.28 eV (33%) in rev-vdW-DF2, 0.48 eV (56%) in RPBE. Of 5 differences over 0.3 eV between those cases, r²SCAN+rVV10 had the right sign in 3, and was off by 0.45 eV (55%) on average. One reference was measured in supercritical CO₂, and one is our slope through two measured rates. No barrier of a metal precursor, or on a nitride, was checked. As a rough test of energies, one molecule's ligand exchanges in r²SCAN+rVV10 released this share of a whole cycle's measured heat, which includes the film's condensation: 72% for Al₂O₃. These checks, and any counts of repeated searches, are from calculations in our DFT code, another code. On our DFT code's structures for 81 cases, VASP's barriers and energies differed from that code's by a mean 0.016 eV in r²SCAN+rVV10 (1.4% of their mean size), by 0.009 eV or less in HSE06-D3(BJ) and RPBE (under 1%), and by 0.031 eV in rev-vdW-DF2 (3%). In the 38 quickest of 64 cases that were repeated whole, r²SCAN+rVV10's values differed by a median 0.013 eV (1%). But three of those searches ended with another path or site, and had values up to fourfold, or 1.5 eV, apart. RPBE has no dispersion term, so can put a state that dispersion binds, as it does a large adsorbed molecule, far too high. The methods' agreement is therefore also counted without it. A value “on a cluster” is a hybrid's on the slab, corrected to the named method on a cluster that is cut from it, and so isn't independent of that hybrid's."}], "members": [{"member": "Cl", "note": "Its own record lists a doubt. A deeper minimum, in which a bond had already parted, isn't counted. Its largest rise ends at a product far above its lowest. It counts from a metastable hydroxide, unlike some other steps on grafted hydroxides, so a difference from those can be that of their forms. In such a lowest product the bridging O usually keeps an H, and the graft can gain a further bond to the surface, which the value includes.", "r²SCAN+rVV10": -0.53, "HSE06-D3(BJ)": -0.55, "rev-vdW-DF2": -0.41, "RPBE": 0.47}, {"member": "OMe (monomer)", "note": "Its own record lists a doubt. Its largest rise ends at a product far above its lowest. It counts from a metastable hydroxide, unlike some other steps on grafted hydroxides, so a difference from those can be that of their forms. In such a lowest product the bridging O usually keeps an H, and the graft can gain a further bond to the surface, which the value includes.", "r²SCAN+rVV10": -1.33, "HSE06-D3(BJ)": -1.05, "rev-vdW-DF2": -1.07, "RPBE": 0.4, "ωB97M-V on a cluster": -1.16}], "agreement": {"margin": 0.03, "all methods but RPBE and ωB97M-V on a cluster": {"on_each_member's_sign": {"agree": 2, "disagree": 0}, "on_each_pair's_order": {"agree": 1, "disagree": 0}}, "all methods": {"on_each_member's_sign": {"agree": 0, "disagree": 2}, "on_each_pair's_order": {"agree": 1, "disagree": 0}}, "HSE06-D3(BJ) against r²SCAN+rVV10": {"on_each_member's_sign": {"agree": 2, "disagree": 0}, "on_each_pair's_order": {"agree": 1, "disagree": 0}, "mean_difference": 0.13, "mean_absolute_difference_as_percent_of_the_mean_size": 16.1, "mean_absolute_difference_in_changes_between_members_as_percent_of_their_mean_size": 37.5}, "rev-vdW-DF2 against r²SCAN+rVV10": {"on_each_member's_sign": {"agree": 2, "disagree": 0}, "on_each_pair's_order": {"agree": 1, "disagree": 0}, "mean_difference": 0.19, "mean_absolute_difference_as_percent_of_the_mean_size": 20.4, "mean_absolute_difference_in_changes_between_members_as_percent_of_their_mean_size": 17.5}, "RPBE against r²SCAN+rVV10": {"on_each_member's_sign": {"agree": 0, "disagree": 2}, "on_each_pair's_order": {"agree": 1, "disagree": 0}, "mean_difference": 1.36, "mean_absolute_difference_as_percent_of_the_mean_size": 146.8, "mean_absolute_difference_in_changes_between_members_as_percent_of_their_mean_size": 91.2}}}, {"quantity": "the adsorption energy, in eV", "methods_and_checks": [{"for": ["Cl"], "about": "Plane-wave PAW DFT on slabs in VASP 6.6.1, with no zero-point terms. A learned potential proposed the structures, r²SCAN+rVV10 converged them, and any other method is a single point on those. This sort of step missed our check against measurements. Against 4 measured apparent activation energies, of silanes with silica's OH and of water with Al–CH₃, with zero-point terms added, r²SCAN+rVV10 was off by 0.27 eV on average (31% of their mean size), and too low in 2. On the same structures the error was 0.26 eV (30%) in HSE06-D3(BJ), 0.28 eV (33%) in rev-vdW-DF2, 0.48 eV (56%) in RPBE. Of 5 differences over 0.3 eV between those cases, r²SCAN+rVV10 had the right sign in 3, and was off by 0.45 eV (55%) on average. One reference was measured in supercritical CO₂, and one is our slope through two measured rates. No barrier of a metal precursor, or on a nitride, was checked. As a rough test of energies, one molecule's ligand exchanges in r²SCAN+rVV10 released this share of a whole cycle's measured heat, which includes the film's condensation: 72% for Al₂O₃. These checks, and any counts of repeated searches, are from calculations in our DFT code, another code. On our DFT code's structures for 81 cases, VASP's barriers and energies differed from that code's by a mean 0.016 eV in r²SCAN+rVV10 (1.4% of their mean size), by 0.009 eV or less in HSE06-D3(BJ) and RPBE (under 1%), and by 0.031 eV in rev-vdW-DF2 (3%). In the 38 quickest of 64 cases that were repeated whole, r²SCAN+rVV10's values differed by a median 0.013 eV (1%). But three of those searches ended with another path or site, and had values up to fourfold, or 1.5 eV, apart. RPBE has no dispersion term, so can put a state that dispersion binds, as it does a large adsorbed molecule, far too high. The methods' agreement is therefore also counted without it."}, {"for": ["OMe (monomer)"], "about": "Plane-wave PAW DFT on slabs in VASP 6.6.1, with no zero-point terms. A learned potential proposed the structures, r²SCAN+rVV10 converged them, and any other method is a single point on those. This sort of step missed our check against measurements. Against 4 measured apparent activation energies, of silanes with silica's OH and of water with Al–CH₃, with zero-point terms added, r²SCAN+rVV10 was off by 0.27 eV on average (31% of their mean size), and too low in 2. On the same structures the error was 0.26 eV (30%) in HSE06-D3(BJ), 0.28 eV (33%) in rev-vdW-DF2, 0.48 eV (56%) in RPBE. Of 5 differences over 0.3 eV between those cases, r²SCAN+rVV10 had the right sign in 3, and was off by 0.45 eV (55%) on average. One reference was measured in supercritical CO₂, and one is our slope through two measured rates. No barrier of a metal precursor, or on a nitride, was checked. As a rough test of energies, one molecule's ligand exchanges in r²SCAN+rVV10 released this share of a whole cycle's measured heat, which includes the film's condensation: 72% for Al₂O₃. These checks, and any counts of repeated searches, are from calculations in our DFT code, another code. On our DFT code's structures for 81 cases, VASP's barriers and energies differed from that code's by a mean 0.016 eV in r²SCAN+rVV10 (1.4% of their mean size), by 0.009 eV or less in HSE06-D3(BJ) and RPBE (under 1%), and by 0.031 eV in rev-vdW-DF2 (3%). In the 38 quickest of 64 cases that were repeated whole, r²SCAN+rVV10's values differed by a median 0.013 eV (1%). But three of those searches ended with another path or site, and had values up to fourfold, or 1.5 eV, apart. RPBE has no dispersion term, so can put a state that dispersion binds, as it does a large adsorbed molecule, far too high. The methods' agreement is therefore also counted without it. A value “on a cluster” is a hybrid's on the slab, corrected to the named method on a cluster that is cut from it, and so isn't independent of that hybrid's."}], "members": [{"member": "Cl", "note": "Its own record lists a doubt. A deeper minimum, in which a bond had already parted, isn't counted. Its largest rise ends at a product far above its lowest. It counts from a metastable hydroxide, unlike some other steps on grafted hydroxides, so a difference from those can be that of their forms. In such a lowest product the bridging O usually keeps an H, and the graft can gain a further bond to the surface, which the value includes.", "r²SCAN+rVV10": -1.21, "HSE06-D3(BJ)": -1.12, "rev-vdW-DF2": -0.99, "RPBE": -0.23}, {"member": "OMe (monomer)", "note": "Its own record lists a doubt. Its largest rise ends at a product far above its lowest. It counts from a metastable hydroxide, unlike some other steps on grafted hydroxides, so a difference from those can be that of their forms. In such a lowest product the bridging O usually keeps an H, and the graft can gain a further bond to the surface, which the value includes.", "r²SCAN+rVV10": -2.1, "HSE06-D3(BJ)": -1.9, "rev-vdW-DF2": -1.81, "RPBE": -0.38, "ωB97M-V on a cluster": -2.02}], "agreement": {"margin": 0.03, "all methods but RPBE and ωB97M-V on a cluster": {"on_each_member's_sign": {"agree": 2, "disagree": 0}, "on_each_pair's_order": {"agree": 1, "disagree": 0}}, "all methods": {"on_each_member's_sign": {"agree": 2, "disagree": 0}, "on_each_pair's_order": {"agree": 1, "disagree": 0}}, "HSE06-D3(BJ) against r²SCAN+rVV10": {"on_each_member's_sign": {"agree": 2, "disagree": 0}, "on_each_pair's_order": {"agree": 1, "disagree": 0}, "mean_difference": 0.145, "mean_absolute_difference_as_percent_of_the_mean_size": 8.8, "mean_absolute_difference_in_changes_between_members_as_percent_of_their_mean_size": 12.4}, "rev-vdW-DF2 against r²SCAN+rVV10": {"on_each_member's_sign": {"agree": 2, "disagree": 0}, "on_each_pair's_order": {"agree": 1, "disagree": 0}, "mean_difference": 0.255, "mean_absolute_difference_as_percent_of_the_mean_size": 15.4, "mean_absolute_difference_in_changes_between_members_as_percent_of_their_mean_size": 7.9}, "RPBE against r²SCAN+rVV10": {"on_each_member's_sign": {"agree": 2, "disagree": 0}, "on_each_pair's_order": {"agree": 1, "disagree": 0}, "mean_difference": 1.35, "mean_absolute_difference_as_percent_of_the_mean_size": 81.6, "mean_absolute_difference_in_changes_between_members_as_percent_of_their_mean_size": 83.1}}}, {"quantity": "the reaction energy, in eV", "methods_and_checks": [{"for": ["Cl"], "about": "Plane-wave PAW DFT on slabs in VASP 6.6.1, with no zero-point terms. A learned potential proposed the structures, r²SCAN+rVV10 converged them, and any other method is a single point on those. This sort of step missed our check against measurements. Against 4 measured apparent activation energies, of silanes with silica's OH and of water with Al–CH₃, with zero-point terms added, r²SCAN+rVV10 was off by 0.27 eV on average (31% of their mean size), and too low in 2. On the same structures the error was 0.26 eV (30%) in HSE06-D3(BJ), 0.28 eV (33%) in rev-vdW-DF2, 0.48 eV (56%) in RPBE. Of 5 differences over 0.3 eV between those cases, r²SCAN+rVV10 had the right sign in 3, and was off by 0.45 eV (55%) on average. One reference was measured in supercritical CO₂, and one is our slope through two measured rates. No barrier of a metal precursor, or on a nitride, was checked. As a rough test of energies, one molecule's ligand exchanges in r²SCAN+rVV10 released this share of a whole cycle's measured heat, which includes the film's condensation: 72% for Al₂O₃. These checks, and any counts of repeated searches, are from calculations in our DFT code, another code. On our DFT code's structures for 81 cases, VASP's barriers and energies differed from that code's by a mean 0.016 eV in r²SCAN+rVV10 (1.4% of their mean size), by 0.009 eV or less in HSE06-D3(BJ) and RPBE (under 1%), and by 0.031 eV in rev-vdW-DF2 (3%). In the 38 quickest of 64 cases that were repeated whole, r²SCAN+rVV10's values differed by a median 0.013 eV (1%). But three of those searches ended with another path or site, and had values up to fourfold, or 1.5 eV, apart. RPBE has no dispersion term, so can put a state that dispersion binds, as it does a large adsorbed molecule, far too high. The methods' agreement is therefore also counted without it."}, {"for": ["OMe (monomer)"], "about": "Plane-wave PAW DFT on slabs in VASP 6.6.1, with no zero-point terms. A learned potential proposed the structures, r²SCAN+rVV10 converged them, and any other method is a single point on those. This sort of step missed our check against measurements. Against 4 measured apparent activation energies, of silanes with silica's OH and of water with Al–CH₃, with zero-point terms added, r²SCAN+rVV10 was off by 0.27 eV on average (31% of their mean size), and too low in 2. On the same structures the error was 0.26 eV (30%) in HSE06-D3(BJ), 0.28 eV (33%) in rev-vdW-DF2, 0.48 eV (56%) in RPBE. Of 5 differences over 0.3 eV between those cases, r²SCAN+rVV10 had the right sign in 3, and was off by 0.45 eV (55%) on average. One reference was measured in supercritical CO₂, and one is our slope through two measured rates. No barrier of a metal precursor, or on a nitride, was checked. As a rough test of energies, one molecule's ligand exchanges in r²SCAN+rVV10 released this share of a whole cycle's measured heat, which includes the film's condensation: 72% for Al₂O₃. These checks, and any counts of repeated searches, are from calculations in our DFT code, another code. On our DFT code's structures for 81 cases, VASP's barriers and energies differed from that code's by a mean 0.016 eV in r²SCAN+rVV10 (1.4% of their mean size), by 0.009 eV or less in HSE06-D3(BJ) and RPBE (under 1%), and by 0.031 eV in rev-vdW-DF2 (3%). In the 38 quickest of 64 cases that were repeated whole, r²SCAN+rVV10's values differed by a median 0.013 eV (1%). But three of those searches ended with another path or site, and had values up to fourfold, or 1.5 eV, apart. RPBE has no dispersion term, so can put a state that dispersion binds, as it does a large adsorbed molecule, far too high. The methods' agreement is therefore also counted without it. A value “on a cluster” is a hybrid's on the slab, corrected to the named method on a cluster that is cut from it, and so isn't independent of that hybrid's."}], "members": [{"member": "Cl", "note": "Its own record lists a doubt. A deeper minimum, in which a bond had already parted, isn't counted. Its largest rise ends at a product far above its lowest. It counts from a metastable hydroxide, unlike some other steps on grafted hydroxides, so a difference from those can be that of their forms. In such a lowest product the bridging O usually keeps an H, and the graft can gain a further bond to the surface, which the value includes.", "r²SCAN+rVV10": -0.94, "HSE06-D3(BJ)": -0.98, "rev-vdW-DF2": -0.81, "RPBE": -0.13}, {"member": "OMe (monomer)", "note": "Its own record lists a doubt. Its largest rise ends at a product far above its lowest. It counts from a metastable hydroxide, unlike some other steps on grafted hydroxides, so a difference from those can be that of their forms. In such a lowest product the bridging O usually keeps an H, and the graft can gain a further bond to the surface, which the value includes.", "r²SCAN+rVV10": -1.53, "HSE06-D3(BJ)": -1.5, "rev-vdW-DF2": -1.31, "RPBE": -0.2}], "agreement": {"margin": 0.03, "all methods but RPBE": {"on_each_member's_sign": {"agree": 2, "disagree": 0}, "on_each_pair's_order": {"agree": 1, "disagree": 0}}, "all methods": {"on_each_member's_sign": {"agree": 2, "disagree": 0}, "on_each_pair's_order": {"agree": 1, "disagree": 0}}, "HSE06-D3(BJ) against r²SCAN+rVV10": {"on_each_member's_sign": {"agree": 2, "disagree": 0}, "on_each_pair's_order": {"agree": 1, "disagree": 0}, "mean_difference": -0.005, "mean_absolute_difference_as_percent_of_the_mean_size": 2.8, "mean_absolute_difference_in_changes_between_members_as_percent_of_their_mean_size": 11.9}, "rev-vdW-DF2 against r²SCAN+rVV10": {"on_each_member's_sign": {"agree": 2, "disagree": 0}, "on_each_pair's_order": {"agree": 1, "disagree": 0}, "mean_difference": 0.175, "mean_absolute_difference_as_percent_of_the_mean_size": 14.2, "mean_absolute_difference_in_changes_between_members_as_percent_of_their_mean_size": 15.3}, "RPBE against r²SCAN+rVV10": {"on_each_member's_sign": {"agree": 2, "disagree": 0}, "on_each_pair's_order": {"agree": 1, "disagree": 0}, "mean_difference": 1.07, "mean_absolute_difference_as_percent_of_the_mean_size": 86.6, "mean_absolute_difference_in_changes_between_members_as_percent_of_their_mean_size": 88.1}}}]}